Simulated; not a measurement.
{"formula": "BaLaS2", "space_group": "R-3m", "property": "electric field gradients and quadrupole couplings", "method": {"name": "r²SCAN+rVV10", "program": "dft", "known_error": "In our tests on 74 crystals, 83 quadrupole couplings of various elements lay typically 10% from the measured ones, and within 25% four times in five, though small ones can be far off."}, "notes": ["The gradients are for atoms at rest. Vzz is the tensor's principal value of largest size. A coupling is the size of eQVzz/h, for the isotope's tabulated quadrupole moment Q (Stone, IAEA, INDC(NDS)-0833, 2021)."], "caution": "Some of these results are doubtful; see the notes after them.", "structure": {"cell": {"a": 4.273, "c": 21.493}, "sites": [["Ba", "3a", 0, 0, 0], ["La", "3b", 0, 0, 0.5], ["S", "6c", 0, 0, 0.242]], "relaxed_in": "r²SCAN+rVV10", "starting_structure": "a calculated one from the Alexandria database"}, "values": {"sites": {"Ba": {"Vzz_1e21_V_per_m2": -4.84, "asymmetry": 0.0, "isotope": "137Ba", "quadrupole_coupling_size_MHz": 27.6, "highest_NQR_line_MHz": 13.8}, "La": {"Vzz_1e21_V_per_m2": 2.68, "asymmetry": 0.0, "Vzz_axis": "along c", "isotope": "139La", "quadrupole_coupling_size_MHz": 13.3, "highest_NQR_line_MHz": 2.86}, "S": {"Vzz_1e21_V_per_m2": -0.09, "asymmetry": 0.0, "isotope": "33S", "quadrupole_coupling_size_MHz": 0.151, "highest_NQR_line_MHz": 0.076}}}, "ground_state": {"method": "r²SCAN+rVV10", "program": "dft", "energy_above_hull_meV_per_atom": 27, "magnetic_order": "none"}, "notes_on_the_results": {"notes": ["At Ba and S, a coarser mesh of k-points may change the gradient by up to a quarter, or by 0.04 × 10²¹ V/m² where it is small."]}, "run_times": {"this_property": ["r²SCAN+rVV10 single point with electric field gradients, 2 runs (4 atoms): 8 s (4,000 k-points) and 15 s (8,788 k-points) on 16 vCPUs (AMD EPYC)."]}}